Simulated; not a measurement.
{"formula": "LiAlVF6", "space_group": "P-31c", "property": "magnetic ordering temperature, exchange couplings and magnons", "method": {"name": "r²SCAN+U (U = 1 eV on V) fit to collinear orders' energies, with a classical Monte Carlo", "program": "The DFT code and UppASD 6.0.2", "known_error": "On oxides and fluorides with a U it was mostly too low, and came within a quarter of the measured ordering temperature for 7 of 9 in our first test but only 1 of 11 in a second, where it gave 0.1 to 2 times the measured one, and it was far too high for a ferromagnetic iodide."}, "notes": ["These values belong to the calculated collinear order, which may well not be the real one, and another order would have others.", "The couplings are from the energies of collinear orders, with the relaxed crystal held. 11 runs were made, in cells of up to 36 atoms. The k-meshes have 24 to 48 points.", "The model leaves out anisotropy, which can hold a collinear order against a small gain.", "The Curie–Weiss temperature is much rougher than an ordering temperature, and can have the wrong sign where couplings compete.", "A coupling's neighbours are the number of such pairs that an atom of its first site has, on average.", "With the same couplings, quantum spins S would have mean-field and Curie–Weiss temperatures (S + 1)/S times as large as these classical ones.", "With a U the couplings and magnons may still be too strong. Classical spins order too low, which can hide that in the temperature.", "The remaining notes are on the crystal's structure and ground state.", "In our tests on five chlorides and bromides, the gap in r²SCAN with a U was up to 1.5 eV too narrow. We have tested no fluoride, whose gap may be several eV too narrow.", "r²SCAN+U can choose the wrong magnetic order, or give one to a crystal that really has none."], "caution": "Some of these results are doubtful; see the notes after them.", "values": {"neel_temperature_K": null, "mean_field_temperature_K": null, "curie_weiss_temperature_K": -3.8, "model_keeps_the_order": false, "magnon_bandwidth_meV": null, "mean_spins_with_what_they_induce_μB": {"V": 3.0}, "chief_couplings": [{"pair": "V–V", "distance_Å": 5.1, "neighbours": 6, "spins": "parallel", "J_meV": -0.08}, {"pair": "V–V", "distance_Å": 5.23, "neighbours": 6, "spins": "opposed", "J_meV": -0.08}, {"pair": "V–V", "distance_Å": 7.3, "neighbours": 6, "spins": "opposed", "J_meV": 0.0}, {"pair": "V–V", "distance_Å": 8.64, "neighbours": 2, "spins": "parallel", "J_meV": 0.0}]}, "structure": {"cell": {"a": 5.098, "c": 8.643}, "sites": [["Li", "2b", 0, 0, 0], ["Al", "2c", "1/3", "2/3", 0.25], ["V", "2d", "2/3", "1/3", 0.25], ["F", "12i", 0.0398, 0.3679, 0.1335]], "relaxed_in": "r²SCAN+U (U = 1 eV on V)", "starting_structure": "a calculated one from the Alexandria database"}, "ground_state": {"method": "r²SCAN+U", "program": "dft", "energy_above_hull_meV_per_atom": 61, "magnetic_order": "antiferromagnetic", "kind_of_order_is_decided_in_this_method": false}, "notes_on_the_results": {"notes": ["They are fitted to E = −Σ J e·e over pairs of unit vectors, so a positive J favours parallel spins. There are 4 couplings, out to 8.6 Å, which take in those of longer bonds. The fit misses the energies by 0.00 meV per spin, where those energies span 0.65 meV per spin. One of the orders lies 0.17 meV per spin below the calculated order.", "All of one atom's couplings add up to: V −0.02 meV. In such a sum each counts as positive where it favours this order. In the model, parallel spins lie 0.48 meV per spin above this order, with the structure held.", "Cooled in UppASD, the model ends in a spiral or canted state, 0.17 meV per spin below this order. In that state the V–V pairs at 5.10 Å that are parallel in this order have a mean cosine of −0.34, and the V–V pairs at 5.23 Å that are opposed in this order have a mean cosine of −0.32.", "In a classical Monte Carlo (UppASD) the cooled state orders at 0.41 K, against 1.3 K in mean field. Since that state isn't the collinear order that was calculated, neither of its temperatures is given as a value.", "The remaining notes are on the crystal's structure and ground state.", "The crystal lies 61 meV per atom above another structure of this formula, one built by analogy with a form of LiMnAlF₆, in space group P-31c too but with its atoms arranged differently.", "The magnetic order is undecided, since the lowest states are too close to rank with confidence.", "The gap depends on the order: in r²SCAN+U and on the same k-points, another state, with a net moment of 3.0 μB per formula unit, has a gap that is 0.15 eV narrower."]}, "run_times": {"this_property": ["r²SCAN+U single point, 2 runs (18 atoms, 48 k-points, spin-polarised): 12 to 21 s each on 4 vCPUs (Intel Xeon).", "r²SCAN+U single point, 9 runs (36 atoms, spin-polarised): from 8 s to 31 s (both of those: 24 k-points) on 16 vCPUs (Intel Xeon), summing to 1.9 min.", "UppASD, classical Heisenberg Monte Carlo temperature scan with the model's ground state (2 spins and 20 couplings per cell, supercells of some thousands of spins): 69 s on 16 vCPUs (Intel Xeon).", "Together these used 52 vCPU-minutes."]}}